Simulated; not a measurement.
{"formula": "Rb3SrCa2Cl9", "space_group": "P-3m1", "property": "band gap", "method": {"name": "HSE06, without phonons or spin–orbit coupling, but for the values that name the coupling", "program": "dft"}, "values": {"band_gap_eV": 6.24, "gap_type": "indirect", "valence_top_at": "A", "conduction_bottom_at": "Γ", "least_direct_gap_eV": 6.36, "least_direct_gap_at": "Γ", "band_gap_with_spin_orbit_eV": 6.22}, "structure": {"cell": {"a": 7.641, "c": 9.459}, "sites": [["Rb", "1a", 0, 0, 0], ["Rb", "2d", "1/3", "2/3", 0.3151], ["Sr", "1b", 0, 0, 0.5], ["Ca", "2d", "1/3", "2/3", 0.8388], ["Cl", "3e", 0.5, 0, 0], ["Cl", "6i", 0.1692, 0.8308, 0.6769]], "relaxed_in": "r²SCAN+rVV10", "starting_structure": "a calculated one from the Alexandria database"}, "ground_state": {"method": "r²SCAN+rVV10", "program": "dft", "energy_above_hull_meV_per_atom": 48, "band_gap_eV": 5.53, "magnetic_order": "none"}, "notes_on_the_results": {"notes": ["The gap with spin–orbit coupling is HSE06's, less the 0.02 eV that the coupling takes from the gap in r²SCAN on this structure."], "on_the_method": {"known_error": "In our tests on 19 halides to which it gave over 6 eV, HSE06 was 2 eV narrower than the measured gap on average."}}, "run_times": {"this_property": ["HSE06 single point with band energies (15 atoms, 18 k-points, bands at 2 k-points): 28 s on 16 vCPUs (Intel Xeon).", "r²SCAN single point, 2 runs (15 atoms): 14 s (18 k-points) and 30 s (100 k-points) on 4 vCPUs (Intel Xeon).", "r²SCAN single point with band energies, 2 runs (15 atoms, 18 k-points): 18 s (bands at 6 k-points) and 43 s (bands at 24 k-points) on 4 vCPUs (Intel Xeon).", "r²SCAN+SOC single point with band energies (15 atoms, 18 k-points, with a search for the band edges over many further k-points): 11 s on 16 vCPUs (Intel Xeon).", "Together these used 17 vCPU-minutes.", "Of these, the runs added for a study of the band edges with spin–orbit coupling (methods run: r²SCAN, r²SCAN+SOC) used 9.9 vCPU-minutes.", "A calculation may also rest on runs that weren't added for it."]}}